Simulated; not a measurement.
{"material": "amorphous La₀.₆Be₀.₄O₁.₃ on GaSb", "family": "amorphous insulators on silicon, germanium and other cubic channels", "design": {"channel": "GaSb", "host": "La", "guest": "Be", "share": 0.4, "nitrogen": 0}, "what": "band alignment of amorphous La₀.₆Be₀.₄O₁.₃ and GaSb(001), as the mean of 10 stacks", "method": "A stack is periodic, with two abrupt interfaces on GaSb(001), and has no native oxide, interlayer, hydrogen or fixed charge. Both of the channel's faces end in Ga. The insulator has just enough extra anions to take the electrons of the faces' cut bonds. The insulator was melted and quenched between the faces by the learned potential PET-MAD, with every mass set to 25 u, under restraints that keep the channel whole, its back bonds free of anions, the anions apart and the film unpolarised. Then r²SCAN relaxed it for up to about eight steps at one k-point, with the channel's inner planes held, and lined up the two sides by the potentials at their atoms. The insulator's edges are medians over 6 cells of the glass alone, which PET-MAD quenched and r²SCAN relaxed. They are from PBE0 with 1/ε∞ of exact exchange, in one snapshot of PET-MAD's zero-point and 300 K vibrations. The channel's edges are HSE06's at r²SCAN's lattice, with the valence edge raised as spin–orbit coupling raises r²SCAN's. The code is our DFT code, but for the channel's lattice and spin–orbit shift and the glass's ε∞, which are VASP's. The optical permittivity is from r²SCAN in VASP.", "check_against_measurements": {"summary": "This method failed its check, against internal photoemission from one group on 12 channels and photoemission from seven groups on silicon. Between channels, a change in the insulator's conduction edge over the channel's valence edge was 0.68 eV off (root mean square), where 0.5 was allowed and predicting no change gives 0.70. A change of insulator was 0.69 eV off for electrons, against 0.64, and 0.87 for holes, against 0.92. Without silica, both were about twice as far off as predicting no change. Against internal photoemission, the conduction edges of insulators other than silica lay 0.5 eV too low on silicon, on average, and 0.5 eV too high on germanium. Barriers for holes were 0.7 eV too high on average, and Al₂O₃'s and HfO₂'s on silicon 0.9 to 2.3 eV too high. Nine of the alloy channels weren't compared, SiGe among them. The channel's gap, which the barrier for electrons subtracts, is unchecked, as are the density, the permittivity and the bonds.", "properties": {}}, "caveats": ["The potential feels no long-range field, and it sets where the ions near the interface end up, and so the interface's dipole. Melting eight pairs again in r²SCAN moved their mean barriers by up to 0.7 eV, and the standard errors leave that out.", "A stack has a gap if r²SCAN gives it over 0.3 eV at its one k-point. The others are averaged in, and the mean is unsound if they are the majority.", "By our own rule, a cell is partly crystallised if its cations' strongest Bragg peak is over half a perfect crystal's. Glassy ones have 0.15 to 0.4 of it, and some lie between.", "The hybrid's gaps of these glasses can miss those of real films by about 2 eV either way. Silica's is 9.9 eV against a measured 8.9 (Afanas'ev and Stesmans, 2000)."], "percent_of_stacks_with_a_gap": 80.0, "channel_gap_ev": 0.516, "values": {"electron_barrier_ev": 2.536, "hole_barrier_ev": 2.693, "insulator_gap_ev": 5.745, "density_g_cm3": 5.557, "optical_permittivity": 3.908}, "standard_errors_of_sampling": {"electron_barrier_ev": 0.09, "hole_barrier_ev": 0.07, "insulator_gap_ev": 0.072, "density_g_cm3": 0.029, "optical_permittivity": 0.024}, "standard_deviation_between_stacks_ev": 0.21, "with_the_glass_edges_from": {"r2scan": {"electron_barrier_ev": 1.896, "hole_barrier_ev": 1.727}, "hse06": {"electron_barrier_ev": 2.253, "hole_barrier_ev": 2.43}, "dielectric_dependent_pbe0_at_rest": {"electron_barrier_ev": 2.619, "hole_barrier_ev": 2.865}}, "partly_crystallised_but_counted_with_the_rest": {"stacks": "0 of 10", "cells_of_the_glass": "0 of 6"}, "definitions": "The barrier for holes is the channel's valence edge less the insulator's, and that for electrons is the insulator's conduction edge less the channel's. By our own rule, the glass's valence edge passes over one filled level for every 20 anions, which in oxides usually puts it 0.2 to 0.7 eV under the highest, and with nitrogen can put it further. Its conduction edge passes over up to as many empty levels that are spread over fewer than ten atoms.", "run_times": ["r²SCAN and HSE06 on the channel's crystal in our DFT code (8 atoms): 64 s on 16 vCPUs (AMD EPYC).", "melt, quench and vibrations of the glass with PET-MAD, 6 runs (108 atoms): 2,262 to 2,686 s each on 4 vCPUs (AMD EPYC).", "r²SCAN relaxation of the glass in our DFT code, 6 runs (108 atoms): 210 to 685 s each on 16 vCPUs (AMD EPYC, Intel Xeon).", "levels of the glass in our DFT code, once with HSE06 and twice with dielectric-dependent PBE0, 6 runs (108 atoms): 259 to 440 s each on 16 vCPUs (AMD EPYC, Intel Xeon).", "melt and quench of the insulator on the channel with PET-MAD, 10 runs (261 atoms): 634 to 1,539 s each on 16 vCPUs (AMD EPYC, Intel Xeon).", "r²SCAN relaxation of the stack in our DFT code, 10 runs (261 atoms): 400 to 1,445 s each on 16 vCPUs (AMD EPYC, Intel Xeon)."]}